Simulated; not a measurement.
{"formula": "NaBaEuSi3O9", "space_group": "P2_12_12_1", "property": "electric field gradients and quadrupole couplings", "method": {"name": "r²SCAN", "program": "dft", "known_error": "In our tests on 74 crystals, none a known magnet or with a U, 83 quadrupole couplings lay typically 10% from the measured ones, but small ones can be far off, and in four salts with nearly degenerate d orbitals Fe's Mössbauer splittings were mostly 1.6 to 3 times too large."}, "notes": ["The gradients are for atoms at rest. Vzz is the tensor's principal value of largest size. A coupling is the size of eQVzz/h, for the isotope's tabulated quadrupole moment Q (Stone, IAEA, INDC(NDS)-0833, 2021). A site's number counts its element's sites in the structure's order.", "Spin–orbit coupling is left out, which can move the gradients at and beside Eu. In our tests it moved some heavy elements' by next to nothing, and Bi's in Bi₂Se₃ by over half.", "The gradients are those of the magnetic state, whose order, uneven filling of the orbitals or slight distortion can give a site a gradient or an asymmetry that the structure's symmetry forbids. Where it makes a site's atoms differ, the largest is given. An NQR line leaves out the hyperfine field of that order, which would split it.", "The remaining notes are on the crystal's structure and ground state.", "r²SCAN puts Eu's filled 4f levels too high, which narrows the gap of a compound of divalent Eu or closes it, and its volume can be 5% too small. It also binds trivalent Eu too weakly, by about 0.6 eV for each Eu atom beyond its usual error, in our test against measurement.", "Beside the open 4f shell of trivalent Ce, Eu or Yb, the gap in r²SCAN usually opens at the 4f levels, and was 4 to 8 times too narrow in our tests on five oxides.", "r²SCAN can choose the wrong magnetic order, or give one to a crystal that really has none."], "caution": "Some of these results are doubtful; see the notes after them.", "values": {"sites": {"Na": {"Vzz_1e21_V_per_m2": -0.95, "asymmetry": 0.8, "Vzz_axis": "at 23° to its shortest bond (to O)", "isotope": "23Na", "quadrupole_coupling_size_MHz": 2.39, "highest_NQR_line_MHz": 1.32}, "Ba": {"Vzz_1e21_V_per_m2": -7.76, "asymmetry": 0.65, "isotope": "137Ba", "quadrupole_coupling_size_MHz": 44.3, "highest_NQR_line_MHz": 23.6}, "Eu": {"Vzz_1e21_V_per_m2": null}, "Si1": {"Vzz_1e21_V_per_m2": -4.32, "asymmetry": 0.83}, "Si2": {"Vzz_1e21_V_per_m2": 3.6, "asymmetry": 0.75}, "Si3": {"Vzz_1e21_V_per_m2": -3.65, "asymmetry": 0.99}, "O1": {"Vzz_1e21_V_per_m2": 3.97, "asymmetry": 0.23, "isotope": "17O", "quadrupole_coupling_size_MHz": 2.45, "highest_NQR_line_MHz": 0.729}, "O2": {"Vzz_1e21_V_per_m2": 4.05, "asymmetry": 0.4, "isotope": "17O", "quadrupole_coupling_size_MHz": 2.51, "highest_NQR_line_MHz": 0.729}, "O3": {"Vzz_1e21_V_per_m2": 7.18, "asymmetry": 0.49, "isotope": "17O", "quadrupole_coupling_size_MHz": 4.45, "highest_NQR_line_MHz": 1.28}, "O4": {"Vzz_1e21_V_per_m2": 6.64, "asymmetry": 0.51, "isotope": "17O", "quadrupole_coupling_size_MHz": 4.11, "highest_NQR_line_MHz": 1.18}, "O5": {"Vzz_1e21_V_per_m2": 7.35, "asymmetry": 0.49, "isotope": "17O", "quadrupole_coupling_size_MHz": 4.55, "highest_NQR_line_MHz": 1.31}, "O6": {"Vzz_1e21_V_per_m2": 4.02, "asymmetry": 0.55, "isotope": "17O", "quadrupole_coupling_size_MHz": 2.49, "highest_NQR_line_MHz": 0.71}, "O7": {"Vzz_1e21_V_per_m2": 4.28, "asymmetry": 0.36, "isotope": "17O", "quadrupole_coupling_size_MHz": 2.65, "highest_NQR_line_MHz": 0.776}, "O8": {"Vzz_1e21_V_per_m2": 4.01, "asymmetry": 0.24, "isotope": "17O", "quadrupole_coupling_size_MHz": 2.48, "highest_NQR_line_MHz": 0.736}, "O9": {"Vzz_1e21_V_per_m2": 4.02, "asymmetry": 0.14, "isotope": "17O", "quadrupole_coupling_size_MHz": 2.49, "highest_NQR_line_MHz": 0.743}}}, "structure": {"cell": {"a": 5.662, "b": 11.47, "c": 12.515}, "sites": [["Na", "4a", 0.0684, 0.2146, 0.1072], ["Ba", "4a", 0.1028, 0.8832, 0.0811], ["Eu", "4a", 0.1147, 0.5301, 0.1388], ["Si", "4a", 0.0963, 0.1506, 0.8588], ["Si", "4a", 0.1025, 0.8022, 0.812], ["Si", "4a", 0.1018, 0.412, 0.8776], ["O", "4a", 0.0129, 0.5039, 0.964], ["O", "4a", 0.0347, 0.5571, 0.5679], ["O", "4a", 0.0878, 0.6786, 0.7424], ["O", "4a", 0.1051, 0.9024, 0.7158], ["O", "4a", 0.1099, 0.2768, 0.9275], ["O", "4a", 0.1285, 0.3126, 0.6143], ["O", "4a", 0.1399, 0.8771, 0.3184], ["O", "4a", 0.1488, 0.5609, 0.3216], ["O", "4a", 0.156, 0.1859, 0.377]], "relaxed_in": "r²SCAN", "starting_structure": "a measured one from the Crystallography Open Database"}, "ground_state": {"method": "r²SCAN", "program": "dft", "energy_above_hull_meV_per_atom": 0, "magnetic_order": "ferromagnetic", "kind_of_order_is_decided_in_this_method": false}, "notes_on_the_results": {"notes": ["In 10²¹ V/m², Vzz comes out as +9.92 (asymmetry 0.42) at Eu. That isn't given as a value, since the f shell isn't half full, and this calculation can't be relied on for which of its orbitals are filled.", "Where the asymmetry is near 1, Vzz's sign and axis say little.", "The remaining notes are on the crystal's structure and ground state.", "Its Eu has a moment of about 6 μB, which marks it as trivalent, or nearly so. The real trivalent ion has no moment in its ground state, since its orbital moment, which is left out here, cancels its spin. r²SCAN also puts its one empty majority-spin 4f level at or just above the Fermi level, which closes any real gap or makes it far too narrow.", "The magnetic order is undecided, since the lowest states are too close to rank with confidence."]}, "run_times": {"this_property": ["r²SCAN single point with electric field gradients (60 atoms, 60 k-points, spin-polarised): 4.0 min on 16 vCPUs (AMD EPYC)."]}}